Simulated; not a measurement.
{"formula": "Zr3TaFe8", "space_group": "R3m", "property": "relaxed structure and formation energy", "method": {"name": "r²SCAN", "program": "dft", "known_error": "On magnetic metals in our tests, it missed measured formation enthalpies by 0.08 eV per atom and volumes by 2% on average. Its competing phases and elements may have used any of our builds. Put on one zero, their energies agreed within 0.13 meV per atom in nine of ten, but about one magnetic run in fifty ended in another state."}, "notes": ["A learned potential took the relaxation's first steps, and DFT finished it. No distortion of lower symmetry was looked for, except any that an order of spins or orbitals brings, so the crystal may be unstable against one.", "The values with spin–orbit coupling rest on a further run, with no atom moved and the spins started along c. All the others leave it out.", "The hull is built from a list of measured and predicted phases of these elements, in the same method. Most of those were relaxed by a learned potential and then loosely by DFT, which in a few left the potential's cell as it was.", "In our tests the cohesive energies of 22 transition metals missed by 0.4 eV per atom on average, and a compound carries its elements' errors in proportion.", "The states at the Fermi level are averaged over about 0.1 eV.", "A label such as Zr1 counts that element's sites, in the structure's order.", "The formation energy is relative to ω-Zr (lower in r²SCAN than its usual form), bcc Ta and ferromagnetic bcc Fe.", "Our list of phases has no other structure of this formula, so none was compared.", "The relaxed crystal is itself among the listed phases, one from the Materials Project.", "r²SCAN puts the magnetic metals Cr, Fe and Co too low in energy beside many of their compounds, so one that has been made can seem unstable, most of all where that element is among its competing phases. In our tests, the formation energies of CoSb, Co₂P, Zr₂Co, HfCo₂, FeGe, FeSi and Cr₃Si lay about 0.1 to 0.2 eV per atom above measured ones, but those of Pt's alloys with Cr or Fe (CrPt₃, FePt, FePt₃ and Fe₃Pt) lay about as far below.", "The magnetic orders were compared without spin–orbit coupling, which is strong on Ta, and can change which is lowest.", "r²SCAN can give a metal moments that are too large, or that the real one lacks, and can choose the wrong order."], "structure": {"cell": {"a": 4.974, "c": 24.385}, "sites": [["Zr", "3a", 0, 0, 0], ["Zr", "3a", 0, 0, 0.1258], ["Zr", "3a", 0, 0, 0.502], ["Ta", "3a", 0, 0, 0.6261], ["Fe", "3a", 0, 0, 0.3132], ["Fe", "3a", 0, 0, 0.8135], ["Fe", "9b", 0.1672, 0.8328, 0.3956], ["Fe", "9b", 0.1665, 0.8335, 0.8979]], "relaxed_in": "r²SCAN", "before_relaxation": {"source": "a calculated one from the Materials Project", "space_group": "R3m", "cell": {"a": 4.973, "c": 24.37}, "sites": [["Zr", "3a", 0, 0, 0], ["Zr", "3a", 0, 0, 0.1258], ["Zr", "3a", 0, 0, 0.5019], ["Ta", "3a", 0, 0, 0.626], ["Fe", "3a", 0, 0, 0.3132], ["Fe", "3a", 0, 0, 0.8134], ["Fe", "9b", 0.1672, 0.8328, 0.3956], ["Fe", "9b", 0.1665, 0.8335, 0.8978]]}}, "values": {"formation_energy_eV_per_atom": -0.155, "energy_above_hull_meV_per_atom": 16, "cohesive_energy_eV_per_atom": 5.35, "band_gap_eV": 0.0, "states_at_fermi_level_per_eV_per_atom": 0.62, "unenhanced_sommerfeld_coefficient_mJ_per_K2_per_mol_of_atoms": 1.45, "density_g_per_cm3": 8.59, "volume_Å3_per_atom": 14.51, "magnetic_order": "ferrimagnetic", "kind_of_order_is_decided_in_this_method": true, "net_moment_μB_per_formula_unit": 14.62, "formation_energy_with_spin_orbit_eV_per_atom": -0.156, "band_gap_with_spin_orbit_eV": 0.0, "states_at_fermi_level_with_spin_orbit_per_eV_per_atom": 0.59, "dimensions_of_bonding": 3, "is_polar": true, "nearest_neighbours_Å": {"Fe–Fe": 2.46, "Zr–Fe": 2.87, "Ta–Fe": 2.89}, "neighbours": {"Zr1": "12 Fe (3 at 2.87 and 9 at 2.91 Å), 3 Ta at 3.04 Å and 1 Zr at 3.07 Å", "Zr2": "12 Fe (3 at 2.92, 6 at 2.93 and 3 at 2.94 Å) and 4 Zr (3 at 3.06 and 1 at 3.07 Å)", "Zr3": "12 Fe (9 at 2.92 and 3 at 2.97 Å), 1 Ta at 3.03 Å and 3 Zr at 3.06 Å", "Ta": "12 Fe (3 at 2.89, 6 at 2.90 and 3 at 2.91 Å) and 4 Zr (1 at 3.03 and 3 at 3.04 Å)", "Fe1": "6 Fe (3 at 2.46 and 3 at 2.47 Å), 3 Zr at 2.91 Å and 3 Ta at 2.91 Å [icosahedron]", "Fe2": "6 Fe at 2.51 Å and 6 Zr at 2.92 Å [icosahedron]", "Fe3": "6 Fe at 2.47 to 2.51 Å, 1 Ta at 2.89 Å and 5 Zr (2 at 2.91, 2 at 2.93 and 1 at 2.97 Å) [icosahedron]", "Fe4": "6 Fe at 2.46 to 2.51 Å, 4 Zr (1 at 2.87, 2 at 2.92 and 1 at 2.94 Å) and 2 Ta at 2.90 Å [icosahedron]"}, "lowest_mixture_of_other_formulas": [{"formula": "ZrFe2", "space_group": "Fd-3m", "share_of_atoms": 0.75, "formation_energy_eV_per_atom": -0.199, "structure_is_from": "the Materials Project"}, {"formula": "TaFe2", "space_group": "P6_3/mmc", "share_of_atoms": 0.25, "formation_energy_eV_per_atom": -0.083, "structure_is_from": "the Materials Project"}], "energy_above_that_mixture_meV_per_atom": 16}, "run_times": {"relaxation_and_ground_state": ["r²SCAN single point, 2 runs (12 atoms, spin-polarised): 25 s (64 k-points) and 47 s (256 k-points, light settings) on 4 vCPUs.", "r²SCAN relaxation, 3 runs (spin-polarised): from 46 s (12 atoms, 256 k-points, 5 steps) to 2.7 min (24 atoms, 128 k-points, 4 steps) on 4 vCPUs, summing to 4.3 min.", "r²SCAN relaxation (24 atoms, 128 k-points, spin-polarised, 7 steps): 6 s on one H100 GPU.", "r²SCAN single point, 20 runs: from 10 s (12 atoms, 256 k-points, light settings) to 4.6 min (24 atoms, 128 k-points, spin-polarised, light settings) on 4 vCPUs, summing to 30 min.", "r²SCAN single point, 2 runs (12 atoms, spin-polarised): 20 s (500 k-points) and 35 s (256 k-points, light settings) on 16 vCPUs (AMD EPYC).", "r²SCAN single point (24 atoms, 128 k-points, spin-polarised, light settings): 6 s on one H100 GPU.", "r²SCAN single point with band energies (12 atoms, 500 k-points, bands at 150 k-points, spin-polarised): 2.5 min on 4 vCPUs (Intel Xeon Platinum 8488C).", "r²SCAN single point with density of states (12 atoms, 108 k-points, 864-point k-mesh for the density of states, spin-polarised): 38 s on 4 vCPUs (AMD EPYC 9R45).", "r²SCAN+SOC single point with density of states (12 atoms, 108 k-points, 864-point k-mesh for the density of states): 5 s on one H100 GPU.", "Together these used 2.8 vCPU-hours and 17 s of an H100."]}}